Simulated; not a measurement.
{"formula": "Cs2CaEuBi2", "space_group": "P-4m2", "property": "magnetic ground state among collinear orders", "method": {"name": "r²SCAN+rVV10", "program": "dft", "known_error": "On compounds whose moments are Eu's in our tests, it told rightly whether a magnet has a net moment or is an antiferromagnet in 40 of 65, gave a net moment to 25 of the 51 antiferromagnets, and gave moments to all 6 that have no magnetic order. Its competing phases and elements may have used any of our builds. Put on one zero, their energies agreed within 0.13 meV per atom in nine of ten, but about one magnetic run in fifty ended in another state."}, "notes": ["The moments are spins alone, and a site's is that within a sphere whose radius is about 0.4 of its atom's shortest bond.", "The values with spin–orbit coupling rest on a further run, with no atom moved and the spins started along c. All the others leave it out.", "r²SCAN can make the volume of a compound of divalent Eu 5% too small.", "r²SCAN puts europium's filled 4f states too high, so the real gap may be much wider than r²SCAN's.", "The ground state's two gaps alone don't show whether spin–orbit coupling has inverted the bands.", "With spin–orbit coupling a gap in r²SCAN+rVV10 is usually too narrow, unless the bands are inverted, so it needn't be nearer the real one than the gap without."], "caution": "Some of these results are doubtful; see the notes after them.", "structure": {"cell": {"a": 5.557, "c": 8.91}, "sites": [["Cs", "2g", 0, 0.5, 0.3657], ["Ca", "1a", 0, 0, 0], ["Eu", "1b", 0.5, 0.5, 0], ["Bi", "2g", 0, 0.5, 0.8055]], "relaxed_in": "r²SCAN+rVV10", "starting_structure": "a calculated one from the Open Quantum Materials Database"}, "values": {"magnetic_order": "antiferromagnetic", "kind_of_order_is_decided_in_this_method": true, "net_moment_μB_per_formula_unit": 0.0, "site_moments_μB": {"Eu": [6.95, -6.95]}, "with_spin_orbit": {"sizes_of_spin_moments_μB": {"Eu": 6.92}}, "without_it_on_the_same_k_points": {"sizes_of_spin_moments_μB": {"Eu": 6.94}}, "list_of_orders": [{"order": "the ground state's order (spins opposed in all of the Eu–Eu pairs at 5.56 Å and none at 8.91 Å)", "energy_meV_per_magnetic_atom": -7.5}, {"order": "spins opposed in all of the Eu–Eu pairs at 5.56 Å and all at 8.91 Å", "energy_meV_per_magnetic_atom": -7.4}, {"order": "spins opposed in half of the Eu–Eu pairs at 5.56 Å and none at 8.91 Å", "energy_meV_per_magnetic_atom": -3.6}, {"order": "spins opposed in half of the Eu–Eu pairs at 5.56 Å and all at 8.91 Å", "energy_meV_per_magnetic_atom": -3.5}, {"order": "parallel spins", "energy_meV_per_magnetic_atom": 0}]}, "ground_state": {"method": "r²SCAN+rVV10", "program": "dft", "energy_above_hull_meV_per_atom": 1}, "notes_on_the_results": {"notes": ["By their coarse meshes of k-points, the list's energies can be several meV off.", "Spins are opposed in all of the Eu–Eu pairs at 5.56 Å and in none at 7.86 Å. The spins form alternating (110) layers, 3.9 Å apart.", "This is the lowest state found from six collinear starts. The list's distances and energies, per Eu, are from rougher runs with fewer k-points, on the structure relaxed from parallel spins. With the full k-points, and relaxed only where that promised a gain, this state lies 7.3 meV per Eu below parallel spins. Relaxing this order promised next to no gain, so its structure is the one to which the parallel start relaxed. The list leaves out further states, from +0.1 up."]}}